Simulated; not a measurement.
{"material": "amorphous SiO₂/largely crystalline HfO₂ with an oxide layer of 75% Ce and 25% Sr", "family": "dipole layers between amorphous silica and largely crystalline hafnia", "design": {"dopant": "Sr", "codopant": "Ce", "share": 75}, "added_cations_1e14_per_cm2": {"Ce": 5.44, "Sr": 1.81}, "method": "Learned potentials made this structure. NEP89 quenched the two films, and PET-MAD relaxed them, and then, with every mass set to 25 u, melted the middle of the stack at 5000 K, held it at 3200 K for 4.5 ps, cooled it to 1400 K in 9 ps and then to 100 K, and relaxed it. r²SCAN at 500 eV (PAW, Γ point, dipole correction) then relaxed it for up to 12 steps, towards 0.12 eV/Å. Atoms tagged 0 stayed where the potentials put them, and those tagged 2 moved as one body. The undoped stacks' and crystalline oxides' values were calculated beforehand in the DFT code, with the same PAW files. A threshold shift is the vacuum step of a blank, which is the same stack with a layer of HfO₂, less this stack's.", "check_against_measurements": "This method missed its check: for six elements, differences between mean shifts were 0.32 V off, where 0.25 was allowed and predicting no change gives 0.44. That supports a large change's direction, and not its size. The other quantities are unchecked. No measured shift was compared for Ce. Measured with Sr alone, in other stacks: the most negative of five caps of unknown dose (Kirsch et al., Applied Physics Letters, 2008), whose shifts were 0.25 to 0.6 V in size (Sivasubramani et al., VLSI Symposium 2007).", "limits": "There is no silicon channel, gate metal or fixed charge, and the layer was put at the interface by hand. The potentials have no explicit long-range electrostatics. PET-MAD's energies favour large dipoles more than r²SCAN's do, so it probably exaggerates differences between layers. The slab's free faces can set its gap. The melt's height is fixed by an assumed volume for each oxide, which the added thickness mostly repeats.", "note": "This is one small glass. Its step scatters from glass to glass by 0.6 to 1.2 V, depending on the layer, so only the mean of many is a prediction. A state's shares are as the DFT code divides it among the atoms, and another division would give other shares.", "zero_of_the_shifts": "The blank only adds HfO₂ to HfO₂, which should shift nothing, yet its vacuum step lies 0.26 ± 0.05 V from that of the stack with no layer, for an unknown cause. So the zero of these shifts is unsure by about that much, and those from the blank were mostly more negative than the measured ones.", "threshold_shift_of_all_cells_V": {"mean": -0.599, "standard_error": 0.063, "cells": 122, "mean_from_the_stack_with_no_layer": -0.347}, "r2SCAN": {"vacuum_step_hafnia_less_silica_eV": -0.601, "slab_gap_eV": 1.716, "highest_filled_state_shares": {"Si": 0.0, "O": 0.95, "Hf": 0.04, "Ce": 0.0, "Sr": 0.0}, "lowest_empty_state_shares": {"Si": 0.0, "O": 0.04, "Hf": 0.0, "Ce": 0.95, "Sr": 0.0}, "threshold_shift_V": -0.803, "largest_force_left_eV_per_angstrom": 0.068, "dopants": {"Ce": {"effective_coordination_number": 5.38, "oxygen_bond_angstrom": 2.229, "share_of_its_oxygens_on_Si": 0.25, "share_of_its_oxygens_on_Hf": 0.58}, "Sr": {"effective_coordination_number": 4.79, "oxygen_bond_angstrom": 2.508, "share_of_its_oxygens_on_Si": 0.0, "share_of_its_oxygens_on_Hf": 0.7}}, "Si_O_Si_bridges": 46, "oxygens_on_one_Si": 5, "O_O_bonds": 0}, "structure_from_the_learned_potentials": {"cell_angstrom": [10.5, 10.5, 29.0], "elements": "Si O Si O O Si Si O Si O O O O Si O Si O O O O Si O Si O O Si Si Si O O O O Si O O Si O O O Si O O O Si O Si O O O O O O O Si Si O O O O O O O Si Si Si O Si O O Si O O O Hf O O O Hf Hf O Hf O O O O O O O O O O Hf O O O Hf O O O Hf O O O O O Hf O O O Hf O Hf O Hf Hf O Hf O O O O O Hf Hf O Hf Hf O O O Hf O Hf Hf O O Hf O O O Hf O Hf Hf O O O O O O Ce Ce O O Sr O Ce Ce O O Sr Ce O O Ce O", "tags": "0000110001101111111110100001111010101101010011010100110011100000000011001221112122121221222111111121221122212212212212111222111122122112212221111111111111111111111111", "positions_angstrom": [[4.75, 7.036, 8.473], [2.42, 5.132, 5.727], [0.911, 1.338, 5.992], [9.968, 1.146, 5.223], [8.517, 1.055, 11.891], [7.32, 5.603, 9.154], [4.015, 5.354, 6.105], [6.361, 6.863, 8.683], [9.177, 10.267, 5.656], [10.243, 8.15, 9.702], [0.834, 0.333, 13.883], [8.077, 5.046, 7.826], [9.893, 4.834, 12.27], [4.391, 0.716, 10.994], [6.51, 4.533, 10.128], [9.571, 8.688, 11.081], [3.112, 4.335, 10.007], [9.356, 7.403, 12.113], [4.588, 0.956, 9.389], [2.15, 8.7, 9.304], [1.725, 4.666, 9.222], [4.184, 5.686, 7.714], [3.041, 8.392, 10.647], [8.884, 2.545, 7.938], [4.571, 6.675, 5.316], [6.017, 2.934, 6.08], [1.333, 4.062, 6.32], [8.228, 0.425, 10.433], [2.367, 7.574, 11.86], [4.71, 4.561, 12.054], [8.128, 9.311, 10.599], [9.097, 10.41, 7.296], [0.499, 3.736, 11.734], [2.568, 8.235, 5.336], [3.597, 2.108, 11.608], [8.727, 3.839, 6.964], [10.31, 9.845, 11.951], [7.119, 1.109, 9.501], [7.56, 3.459, 5.875], [8.787, 5.937, 11.721], [10.188, 4.301, 6.327], [6.771, 3.073, 12.566], [1.618, 2.688, 5.486], [0.97, 7.788, 8.688], [1.359, 6.211, 8.912], [10.074, 0.832, 12.783], [4.386, 8.223, 7.412], [7.135, 0.486, 16.12], [6.209, 0.022, 7.332], [9.666, 0.75, 9.706], [0.701, 8.116, 7.154], [10.209, 9.089, 5.135], [0.561, 3.973, 10.136], [3.419, 3.761, 11.486], [6.171, 10.5, 5.702], [0.667, 1.459, 7.592], [8.568, 5.993, 10.126], [2.021, 4.164, 12.334], [4.226, 7.454, 9.954], [5.818, 1.536, 5.24], [7.659, 10.104, 5.126], [1.819, 3.884, 7.842], [4.148, 8.184, 5.79], [5.887, 1.155, 8.441], [1.2, 8.951, 5.85], [4.926, 4.071, 5.687], [9.696, 1.158, 8.182], [5.078, 9.391, 5.2], [0.304, 2.216, 12.174], [6.33, 4.366, 11.773], [1.77, 10.483, 5.862], [5.759, 2.565, 7.65], [8.375, 7.58, 16.301], [4.299, 2.549, 23.45], [0.298, 9.552, 21.862], [4.265, 4.149, 19.343], [3.932, 9.413, 18.118], [5.302, 9.525, 19.749], [6.965, 7.799, 22.347], [0.697, 5.002, 15.374], [4.301, 6.048, 23.449], [3.156, 0.8, 23.872], [1.91, 2.72, 15.203], [5.598, 7.797, 23.819], [1.39, 4.358, 20.192], [0.301, 6.051, 21.861], [5.549, 9.551, 21.863], [1.126, 6.39, 17.926], [0.346, 4.299, 23.816], [8.075, 2.549, 22.058], [8.077, 6.049, 22.056], [5.168, 10.202, 16.409], [6.669, 7.888, 20.165], [3.458, 9.896, 11.193], [7.885, 9.382, 14.022], [5.19, 5.975, 19.608], [4.21, 1.041, 19.378], [1.483, 2.441, 18.064], [8.405, 4.299, 23.869], [0.116, 6.022, 19.797], [5.546, 2.55, 21.863], [3.157, 7.8, 23.871], [9.504, 0.838, 19.826], [1.449, 7.732, 20.224], [0.296, 2.548, 21.859], [9.55, 2.548, 23.446], [3.154, 4.3, 23.874], [1.368, 9.482, 18.256], [5.596, 4.298, 23.819], [9.553, 9.548, 23.45], [6.647, 0.736, 20.174], [9.55, 6.048, 23.447], [0.349, 0.8, 23.818], [8.002, 4.359, 18.448], [1.714, 4.299, 22.346], [2.827, 9.55, 22.059], [2.508, 0.679, 18.34], [5.549, 6.048, 21.862], [9.17, 6.122, 18.311], [9.138, 9.39, 18.084], [8.809, 4.554, 16.37], [8.407, 0.801, 23.874], [4.301, 9.549, 23.448], [6.964, 0.799, 22.348], [6.467, 9.414, 18.081], [10.483, 9.538, 19.752], [7.909, 7.779, 18.511], [6.708, 4.336, 20.219], [2.824, 2.55, 22.061], [2.828, 6.048, 22.059], [5.448, 2.632, 19.768], [5.597, 0.801, 23.821], [1.713, 0.798, 22.344], [2.717, 7.809, 18.601], [6.664, 6.037, 18.221], [8.076, 9.55, 22.066], [1.716, 7.799, 22.345], [6.664, 2.73, 18.158], [8.407, 7.796, 23.873], [0.348, 7.8, 23.818], [6.963, 4.299, 22.345], [3.328, 6.107, 14.748], [10.065, 6.28, 16.432], [0.214, 2.645, 19.707], [5.012, 8.705, 15.356], [1.493, 0.802, 20.2], [5.723, 0.466, 11.837], [7.291, 5.639, 12.388], [4.131, 7.801, 20.089], [4.969, 0.975, 14.605], [1.778, 6.491, 13.795], [6.894, 1.05, 13.608], [0.353, 7.709, 15.169], [9.388, 7.822, 20.025], [6.606, 7.28, 14.597], [9.168, 1.366, 14.133], [2.76, 1.156, 14.316], [8.042, 0.844, 18.154], [9.981, 0.818, 16.563], [9.396, 4.303, 19.959], [2.775, 4.504, 17.151], [10.257, 2.818, 15.921], [3.927, 6.371, 18.019], [3.249, 0.657, 16.428], [9.373, 9.57, 15.408], [9.328, 2.75, 18.079]]}, "structure_after_r2SCAN": {"cell_angstrom": [10.5, 10.5, 29.0], "elements": "Si O Si O O Si Si O Si O O O O Si O Si O O O O Si O Si O O Si Si Si O O O O Si O O Si O O O Si O O O Si O Si O O O O O O O Si Si O O O O O O O Si Si Si O Si O O Si O O O Hf O O O Hf Hf O Hf O O O O O O O O O O Hf O O O Hf O O O Hf O O O O O Hf O O O Hf O Hf O Hf Hf O Hf O O O O O Hf Hf O Hf Hf O O O Hf O Hf Hf O O Hf O O O Hf O Hf Hf O O O O O O Ce Ce O O Sr O Ce Ce O O Sr Ce O O Ce O", "tags": "0000110001101111111110100001111010101101010011010100110011100000000011001221112122121221222111111121221122212212212212111222111122122112212221111111111111111111111111", "positions_angstrom": [[4.75, 7.036, 8.473], [2.42, 5.132, 5.727], [0.911, 1.338, 5.992], [9.968, 1.146, 5.223], [8.456, 1.113, 11.836], [7.326, 5.617, 9.139], [4.015, 5.354, 6.105], [6.361, 6.863, 8.683], [9.177, 10.267, 5.656], [10.258, 8.169, 9.71], [0.587, 0.38, 13.924], [8.077, 5.046, 7.826], [9.878, 4.844, 12.235], [4.339, 0.751, 10.92], [6.494, 4.568, 10.106], [9.563, 8.718, 11.069], [3.114, 4.436, 9.978], [9.374, 7.418, 12.103], [4.546, 0.945, 9.318], [2.161, 8.719, 9.236], [1.713, 4.686, 9.202], [4.184, 5.686, 7.714], [3.02, 8.432, 10.594], [8.884, 2.545, 7.938], [4.571, 6.675, 5.316], [6.017, 2.934, 6.08], [1.333, 4.062, 6.32], [8.204, 0.418, 10.411], [2.29, 7.627, 11.772], [4.691, 4.612, 12.035], [8.102, 9.303, 10.588], [9.097, 10.41, 7.296], [0.497, 3.752, 11.704], [2.568, 8.235, 5.336], [3.568, 2.17, 11.484], [8.727, 3.839, 6.964], [10.253, 9.902, 11.929], [7.108, 1.118, 9.489], [7.56, 3.459, 5.875], [8.778, 5.963, 11.698], [10.188, 4.301, 6.327], [6.78, 3.168, 12.522], [1.618, 2.688, 5.486], [0.97, 7.788, 8.688], [1.336, 6.218, 8.89], [9.931, 0.913, 12.745], [4.386, 8.223, 7.412], [6.743, 0.871, 15.874], [6.209, 0.022, 7.332], [9.652, 0.731, 9.696], [0.701, 8.116, 7.154], [10.209, 9.089, 5.135], [0.555, 3.981, 10.11], [3.411, 3.823, 11.433], [6.171, 10.5, 5.702], [0.667, 1.459, 7.592], [8.577, 6.015, 10.106], [2.016, 4.156, 12.292], [4.226, 7.484, 9.949], [5.818, 1.536, 5.24], [7.659, 10.104, 5.126], [1.819, 3.884, 7.842], [4.148, 8.184, 5.79], [5.887, 1.155, 8.441], [1.2, 8.951, 5.85], [4.926, 4.071, 5.687], [9.696, 1.158, 8.182], [5.078, 9.391, 5.2], [0.312, 2.22, 12.132], [6.311, 4.448, 11.743], [1.77, 10.483, 5.862], [5.759, 2.565, 7.65], [8.097, 7.89, 16.077], [3.886, 2.921, 23.168], [-0.114, 9.925, 21.58], [3.87, 4.519, 19.062], [3.534, 9.764, 17.83], [4.899, 9.888, 19.472], [6.552, 8.171, 22.065], [0.404, 5.294, 15.184], [3.889, 6.42, 23.167], [2.743, 1.172, 23.59], [1.511, 2.996, 14.941], [5.185, 8.169, 23.538], [0.994, 4.708, 19.908], [-0.112, 6.423, 21.58], [5.136, 9.924, 21.581], [0.759, 6.709, 17.686], [-0.067, 4.671, 23.534], [7.662, 2.921, 21.776], [7.664, 6.421, 21.774], [4.802, 10.532, 16.16], [6.252, 8.239, 19.881], [3.402, 9.939, 11.146], [7.752, 9.644, 13.899], [4.806, 6.35, 19.334], [3.818, 1.408, 19.058], [1.082, 2.791, 17.754], [7.992, 4.671, 23.588], [-0.269, 6.357, 19.543], [5.134, 2.922, 21.581], [2.744, 8.172, 23.589], [9.12, 1.182, 19.579], [1.035, 8.109, 19.942], [-0.117, 2.92, 21.577], [9.138, 2.92, 23.164], [2.742, 4.672, 23.592], [0.97, 9.824, 17.941], [5.184, 4.67, 23.537], [9.141, 9.92, 23.168], [6.24, 1.098, 19.888], [9.137, 6.42, 23.165], [-0.064, 1.172, 23.537], [7.604, 4.703, 18.199], [1.301, 4.671, 22.064], [2.414, 9.922, 21.778], [2.103, 1.028, 18.057], [5.137, 6.421, 21.58], [8.785, 6.446, 18.078], [8.749, 9.719, 17.838], [8.458, 4.874, 16.1], [7.995, 1.173, 23.592], [3.888, 9.922, 23.166], [6.551, 1.171, 22.066], [6.081, 9.768, 17.805], [10.095, 9.871, 19.476], [7.53, 8.113, 18.269], [6.304, 4.707, 19.936], [2.412, 2.922, 21.779], [2.415, 6.42, 21.778], [5.037, 3.001, 19.494], [5.184, 1.173, 23.539], [1.301, 1.171, 22.062], [2.327, 8.161, 18.337], [6.281, 6.392, 17.934], [7.663, 9.922, 21.784], [1.303, 8.171, 22.063], [6.268, 3.087, 17.89], [7.994, 8.168, 23.591], [-0.065, 8.173, 23.536], [6.55, 4.671, 22.063], [3.077, 6.215, 14.683], [9.715, 6.542, 16.23], [-0.184, 2.999, 19.438], [4.759, 9.064, 15.05], [1.111, 1.159, 19.897], [5.678, 0.513, 11.737], [7.27, 5.722, 12.344], [3.718, 8.177, 19.826], [4.621, 1.289, 14.344], [1.538, 6.703, 13.729], [6.726, 1.186, 13.554], [0.114, 7.97, 15.021], [8.978, 8.17, 19.773], [6.383, 7.586, 14.382], [9.026, 1.614, 14.034], [2.481, 1.472, 14.056], [7.641, 1.204, 17.942], [9.63, 1.132, 16.48], [8.991, 4.644, 19.72], [2.476, 4.833, 16.886], [9.937, 3.089, 15.718], [3.558, 6.75, 17.752], [2.899, 1.009, 16.151], [9.26, 9.822, 15.354], [8.932, 3.107, 17.84]]}, "run_times": ["melt and quench of 2 cells with the learned potential PET-MAD, 64 runs (166 atoms): 2,033 to 5,588 s each on 4 vCPUs (AMD EPYC, Intel Xeon).", "r²SCAN relaxation, 128 runs (166 atoms): 487 to 14,001 s each on 16 vCPUs (AMD EPYC, Intel Xeon).", "HSE06 single point, 4 runs (166 atoms): 531 to 1,068 s each on 16 vCPUs (AMD EPYC, Intel Xeon)."]}